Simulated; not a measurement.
{"formula": "K3Si(NO3)F6", "space_group": "P6_3/mmc", "property": "lattice thermal conductivity", "of": {"temperature_K": 300}, "method": {"name": "the phonons' Boltzmann equation with three-phonon, four-phonon and isotope scattering, and wave-like tunnelling between branches, on forces from r²SCAN", "program": "The DFT code, phono3py 4.13 and FourPhonon 1.3, with our own scripts for the force constants", "known_error": "In our tests near 300 K, some in PBEsol, crystals that were too anharmonic for this method or had imaginary modes came out at 0.3 to 4 times the measured value."}, "notes": ["The crystal is taken as perfectly ordered, and any mixing of its elements on one kind of site, as in a solid solution, would usually lower the conductivity, and greatly if their masses differ widely.", "An element's sites are numbered in the order in which the structure lists them.", "Wavevectors q are in the reciprocal axes of the conventional cell.", "The remaining notes are on the crystal's structure and ground state.", "The gap in r²SCAN is typically 20 to 30% too narrow, by our tests."], "caution": "Some of these results are doubtful; see the notes after them.", "structure": {"cell": {"a": 5.588, "c": 14.282}, "sites": [["K", "2b", 0, 0, 0.25], ["K", "4f", "1/3", "2/3", 0.5902], ["Si", "2a", 0, 0, 0], ["N", "2c", "1/3", "2/3", 0.25], ["O", "6h", 0.4629, 0.9258, 0.25], ["F", "12k", 0.1431, 0.2862, 0.0684]], "relaxed_in": "r²SCAN", "starting_structure": "a calculated one from the Materials Project"}, "values": {"conductivity_W_per_m_K": null}, "ground_state": {"method": "r²SCAN", "program": "dft", "energy_above_hull_meV_per_atom": 0, "magnetic_order": "none"}, "notes_on_the_results": {"notes": ["The conductivity isn't settled, since the calculation gives its phonons a mean width of 16.1% of their frequencies, counting none as over 100%, which is too wide for the method, whose limit is 8%. That width may be the method's error, since the crystal has stiff bonds, with phonons up to 1426 cm⁻¹, and where such bonds swing, as in a molecular ion, this method can overstate four-phonon scattering. Without four-phonon scattering, whose calculated rates are unsure once they are so high, the mean width would be 4.2%. The fitted force constants give no imaginary phonon.", "The solution itself came to 0.73 W/(m K), as a mean over directions. That and the figures below may be far off, and count as no values. In our tests, crystals that were too anharmonic mostly came out at 0.4 to 0.9 times their measured conductivities, but CuI at 4 times. The force constants were fitted to the forces in 46 randomly displaced supercells, with Born charges found by perturbation theory with r²SCAN.", "By direction, the solution came to 0.86 W/(m K) in the plane of a and b, and 0.46 along c.", "The heat capacity is 2.25 MJ/(m³ K). In displacements as large as classical thermal motion's, the cubic forces are 15% of the harmonic ones. The strongest bonds set that figure, which says little of a loosely held atom. Over all the modes, most of which carry little heat, the phonons' widths are on average 16.1% of their frequencies, and would be 4.2% without four-phonon scattering. Four-phonon collisions make 32% of the scattering of those that carry the heat.", "Half of the heat is carried by phonons below 45 cm⁻¹, and nine tenths below 169, in a spectrum that reaches 1426 and whose widest gap runs from 1079 to 1383. Half is carried by free paths of over 3.1 nm, in modes that hold 1.2% of the heat capacity. Half is carried by phonons that are faster than 2.1 km/s, and half by those that live longer than 1.5 ps. These medians follow whichever modes still carry the heat, so more scattering can raise them.", "By frequency, in steps of 50 cm⁻¹ from zero, the shares of the heat are 56, 25, 8, 4, 0, 0, 0, 0, 0 and 2%, with 4% above 500. By branch, counted from the lowest at each wavevector, the first 6 carry 19, 21, 12, 3, 7 and 1%, and the other 78 together 37%.", "These are the 8 modes with the largest shares of the heat on this mesh of 243 wavevectors, each with its number of equivalent wavevectors, its frequency, speed and lifetime, and their joint share: branch 3 at q = (1/9, 0, 0), ×6, 33 cm⁻¹, 4.2 km/s, 3.4 ps, 7.3%; branch 1 at q = (1/9, 0, 0), ×6, 15 cm⁻¹, 2.0 km/s, 10 ps, 5.1%; branch 2 at q = (1/9, 0, 0), ×6, 18 cm⁻¹, 2.3 km/s, 7.6 ps, 5.0%; branch 2 at q = (1/9, 0, 1/3), ×12, 28 cm⁻¹, 2.5 km/s, 3.1 ps, 4.4%; branch 1 at q = (1/9, 0, 1/3), ×12, 23 cm⁻¹, 2.1 km/s, 3.5 ps, 3.4%; branch 5 at q = (1/9, 0, 1/3), ×12, 40 cm⁻¹, 3.2 km/s, 1.4 ps, 3.2%; branch 5 at q = (0, 0, 1/3), ×2, 31 cm⁻¹, 3.9 km/s, 3.9 ps, 2.9%; branch 2 at q = (1/9, 1/9, 1/3), ×12, 36 cm⁻¹, 2.4 km/s, 2.2 ps, 2.3%. The modes nearest Γ also stand for the longer waves that the mesh misses, so their shares, and those of the lowest frequencies, depend on the mesh. The four-phonon rates are sampled at random, so the lifetime and share of a mode that is scattered mostly that way can be far off.", "It would be 51% higher without four-phonon scattering, the same with one isotope of each element, and the same by relaxation times, which treat every collision as resisting the flow. Tunnelling between modes gives 48% of it, or 0.35 W/(m K), which is left out of the shares of the heat above. Our own correction for the longest sound waves, which phono3py's mesh samples poorly, gives 7% of the conductivity. In grains of 100 nm, whose walls scatter every phonon, it is 0.70 W/(m K), or 96% as much. That includes 0.35 W/(m K) of tunnelling, which was calculated again with the walls' scattering added to the modes' widths. Of the heat in those grains, tunnelling aside, half is carried below 48 cm⁻¹ and nine tenths below 174, and the lowest three branches carry 51%. With tunnelling, the conductivity within such a grain is 0.83 W/(m K) along a, 0.83 along b and 0.45 along c. Tunnelling isn't calculated again for the mean values without four-phonon scattering and with one isotope of each element, but is held at 0.35 W/(m K).", "By the fitted force constants, the lowest optical mode at Γ is 36 cm⁻¹, moving the atoms mostly perpendicular to c, with 54% of its kinetic energy on F, 32% on K (32% on K2) and 14% on Si; and the lowest mode of the waves that double the cell, at A, is 21 cm⁻¹, moving the atoms mostly perpendicular to c, with 39% of its kinetic energy on F, 35% on K (25% on K2) and 13% on O. Under 40 cm⁻¹ the fit can be off by tens of cm⁻¹, and can hide a weak instability. A mode can be low because its atoms are heavy, so these shares needn't show which atom is held most loosely.", "At 300 K its phonons are strongly damped. Heat then also shifts their frequencies, which is left out, and can change the value by a third or more. The widths and the four-phonon share may be too high, and the conductivity too low, since the crystal has stiff bonds, with phonons up to 1426 cm⁻¹, and where such bonds swing, as in a molecular ion, this method can overstate four-phonon scattering.", "A separate calculation of its harmonic spectrum, by frozen waves, found no imaginary mode at its own wavevectors."]}, "run_times": {"this_property": ["Drawing of randomly displaced supercells: 2 s on 4 vCPUs (AMD EPYC).", "r²SCAN single point, 50 runs: from 8 s (84 atoms, 4 k-points) to 45 s (140 atoms, 2×2×2 k-mesh) on 16 vCPUs (AMD EPYC), summing to 12 min.", "r²SCAN DFPT permittivity and Born charges with their ground state (28 atoms, 32 k-points, further k-points of its own for the field's response): 26 s on 16 vCPUs (AMD EPYC).", "phono3py and FourPhonon, phonon Boltzmann transport with three-phonon scattering and randomly sampled four-phonon processes, after a fit of force constants to given forces (28 atoms, 243 three-phonon q-points): 4.0 min on 16 vCPUs (Intel Xeon).", "Together these used 4.5 vCPU-hours."]}}